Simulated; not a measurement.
{"formula": "ZrP2S6", "space_group": "P4_2/m", "property": "Bader charges", "method": {"name": "r²SCAN, with Bader's analysis of the density", "program": "our DFT code", "known_error": "In our tests on over 100 crystals, our DFT code's and VASP's mean charges of an element differed by 0.01 e in the median, and by about 0.3 e at most, in perchlorates, where our DFT code's match a calculation with all the electrons."}, "notes": ["A Bader charge is not an oxidation state: in a salt it's usually smaller, and in an alloy it also counts how the atoms share the space.", "Our own script averages the atoms' charges, and gives any maximum of the density on a bond between two like atoms of a non-metal or metalloid to those atoms.", "The remaining notes are on the crystal's structure and ground state.", "The gap in r²SCAN is typically 20 to 30% too narrow, by our tests."], "values": {"mean_charges_e": {"Zr": 2.18, "P": 1.4, "S": -0.83}, "mean_basin_volumes_Å3": {"Zr": 12.8, "P": 10.7, "S": 29.6}}, "structure": {"cell": {"a": 6.799, "c": 9.548}, "sites": [["Zr", "2e", 0, 0, 0.25], ["P", "4j", 0.0554, 0.3431, 0], ["S", "4j", 0.1807, 0.8405, 0], ["S", "8k", 0.2071, 0.3067, 0.1791]], "relaxed_in": "r²SCAN", "starting_structure": "a calculated one from the Materials Project"}, "ground_state": {"method": "r²SCAN", "program": "our DFT code", "energy_above_hull_meV_per_atom": 0, "magnetic_order": "none"}, "notes_on_the_results": {"notes": ["The basins leave out 4% of the cell, where the density is under 0.001 electrons per bohr³."]}, "run_times": {"this_property": ["Our DFT code, r²SCAN single point with Bader charges (18 atoms, 96 k-points): 13 s on 4 vCPUs (AMD EPYC)."]}}